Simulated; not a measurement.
{"subject": "Diffusion of one Bi adatom on bare GaN(10-10)", "series": ["Adatoms on bare GaN(10-10), in which the adatom changes", "Bi adatoms on bare faces of compounds and semiconductors, in which the substrate changes"], "substrate": "The cell has Ga₄₈N₄₈ and one adatom, in 10.85 × 10.35 Å at 118°, and is 24.6 Å high. The slab was cut from the bulk crystal, with 4 bilayers and a bare, relaxed back. The lowest 2 are held. Its lattice constants are r²SCAN+rVV10's. The clean slab was relaxed in each semilocal method, also from one random shake, which found nothing lower by over 0.02 eV.", "method": {"r²SCAN+rVV10": "Plane-wave PAW in the DFT code, with a cutoff of 510 eV (the middle of a smooth one), 2 × 2 k-points centred on Γ, Gaussian smearing of 0.01 eV extrapolated to zero, and a dipole correction. Spin is collinear, with a free moment. Each site and saddle is converged to 0.03 eV/Å on DFT's own forces, and each saddle's DFT curvature along its path is negative or nearly zero, unless a doubt says otherwise. Forces had an SCF tolerance of 1e-6 eV an atom, which is looser than the default. Each energy had the default, and the program's search for lower electronic states.", "rev-vdW-DF2": "Converged in the same way in the same cell, with a cutoff of 510 eV. r²SCAN+rVV10's points didn't give its barriers, so it had a search of its own, from those paths.", "PBEsol": "Converged in the same way in the same cell, with a cutoff of 510 eV. r²SCAN+rVV10's points didn't give its barriers, so it had a search of its own, from those paths.", "HSE06+D3(BJ)": "Single points on r²SCAN+rVV10's structures, at 510 eV, with the search for lower electronic states. D3 has its published weights, under which its coefficients can jump along a path, so the barriers are HSE06's without it. Only each route's highest saddle was repeated.", "search": "The learned potential PET-MAD-S v1.6.0 and then PET-OMat-S v1.0.0, corrected to this case's 280 r²SCAN+rVV10 points, proposed the structures. From 18 unlike places it found 2 sites and traced 6 paths between sites. Exchange with the surface's atoms isn't covered. Every energy here is DFT's, but which sites a saddle joins, and the stability of each point in other directions, rest on that corrected potential. Further rounds let routes stop at minima beneath the surface that lie above the lowest site, but DFT converged no lower route, so the sites and routes are the earlier rounds'.", "left_out": "The energies have no zero-point or thermal part, and no spin–orbit coupling. The cell is neutral, and the surface has no defects but those named."}, "known_errors": ["Against 87 measured barriers on flat faces, mostly of metals, r²SCAN+rVV10's median error is 26% (0.08 eV), more often too high than too low, which misses our mark of 20%. Between cases that share an adatom or a substrate and differ by over 0.1 eV, it has the right order in 169 of 186 pairs, with a mean error of 47% of the mean difference. The measurements have errors too, and those of different laboratories sometimes differ severalfold. Only 9 of them aren't on metals (Ge(001), Si(001), TiO2(110), graphene), and there the median error is 31% (0.09 eV), or 26% in PBEsol.", "Against 26 measured adsorption energies of metal atoms, nearly all on metals, r²SCAN+rVV10's median error is 26% (0.53 eV; always guessing the measured median gives 15%), and it binds too strongly in 21. That misses our mark of 10%.", "A harder search from other starts, begun on another potential, was made for 19 random cases of this sort (4 slower ones, on the less symmetric faces above all, had not ended, and may do worse). It changed 1 of 18 barriers by over 0.03 eV (+0.12 eV), and 3 more had a value in only one of the searches. Rearranged structures are only met by chance, and it met one over 0.1 eV below the usual search's lowest in 4 of those cases. In one its lowest site was 0.1 eV (3%) lower.", "Thicker or wider slabs of this sort weren't tried with an adatom."], "meanings": "An adsorption energy is from the clean slab and the free atom, and is negative where the atom binds. A barrier for hopping is the highest saddle on the lowest route that was found from the adatom's lowest site to a copy of it, less that site's energy. A structure counts as rearranged, and not as a site, if an atom of the slab has left its place, or if the adatom lies over 2 Å below where it would touch the slab from above (by covalent radii).", "doubts": ["Some of these results are doubtful; see the notes after them."], "energies_eV": {"barrier for hopping, in the easiest direction": {"r²SCAN+rVV10": 0.806, "rev-vdW-DF2": 0.688, "PBEsol": 0.644, "HSE06": 0.871}, "barrier for hopping, in any other direction": {"r²SCAN+rVV10": 1.379, "rev-vdW-DF2": 1.432, "PBEsol": 1.43, "HSE06": 1.472}, "adsorption energy": {"r²SCAN+rVV10": -2.099, "rev-vdW-DF2": -2.272, "PBEsol": -2.208, "HSE06+D3(BJ)": -2.302}}, "agreement_between_methods": ["The barrier for hopping spans 0.227 eV among these 4 methods, or 30% of their mean size.", "The adsorption energy spans 0.203 eV among these 4 methods, or 9% of their mean size.", "They agree on the sign of each energy that more than one of them gives."], "rates_per_second": {"about": "At 25, 100, 250 and 400 °C, for crossing one copy of that saddle from the site that its barrier counts from, by transition-state theory with no tunnelling or recrossing. Every method takes r²SCAN+rVV10's prefactors, which treat the adatom alone, on a held slab, as a quantum harmonic oscillator. The prefactors haven't been checked against measurements, and an error of 0.1 eV in a barrier changes a rate 49-fold at 25 °C and 5.6-fold at 400 °C.", "hopping, in the easiest direction": {"prefactor": "1.8e12, 1.8e12, 1.8e12, 1.8e12 (from vibrations of 1.2, 2.4 and 3.6 THz at the site, and 1.7 and 3.1 THz across the saddle)", "r²SCAN+rVV10": "4.3e-2, 2.3e1, 3.1e4, 1.7e6", "rev-vdW-DF2": "4.2e0, 9.2e2, 4.2e5, 1.3e7", "PBEsol": "2.3e1, 3.6e3, 1.1e6, 2.7e7", "HSE06": "3.4e-3, 3.1e0, 7.3e3, 5.4e5", "fastest_over_slowest": "6.9e3, 1.2e3, 1.5e2, 50"}, "hopping, in any other direction": {"prefactor": "1.1e13, 1.1e13, 1.1e13, 1.1e13 (from vibrations of 1.2, 2.4 and 3.6 THz at the site, and 0.5 and 1.8 THz across the saddle)", "r²SCAN+rVV10": "5.4e-11, 2.6e-6, 5.6e-1, 5.1e2", "rev-vdW-DF2": "6.8e-12, 5.0e-7, 1.7e-1, 2.0e2", "PBEsol": "7.4e-12, 5.3e-7, 1.8e-1, 2.1e2", "HSE06": "1.4e-12, 1.4e-7, 7.1e-2, 1.0e2", "fastest_over_slowest": "37, 18, 7.9, 5"}}, "routes_in_r²SCAN+rVV10": {"barrier for hopping, in the easiest direction": "The route runs along [1-210]. On the corrected potential the route has 1 move, of 3.2 Å, and advances by (-2.8, -1.5) Å.", "barrier for hopping, in any other direction": "The route runs across [1-210]. On the corrected potential the route has 2 moves, of 1.6 and 3.6 Å, and advances by (2.5, -4.5) Å."}, "sites_and_saddles_in_r²SCAN+rVV10": {"lowest site": {"nearest_neighbours_A": "1 N at 2.28, 1 Ga at 2.79, 1 Ga at 3.34, 1 Ga at 3.35", "height_over_the_clean_slab's_outermost_atom_A": 2.0, "most_displaced_atom_of_the_slab": "Ga, by 0.41 Å", "adatom's_Bader_charge_e": 0.33, "adatom's_Hirshfeld_moment_muB": 0.85, "cell's_moment_muB": 1.0, "highest_filled_and_lowest_empty_level_at_the_sampled_k_points_from_the_vacuum_eV": {"r²SCAN+rVV10": [-4.98, -3.6], "HSE06+D3(BJ)": [-5.24, -3.21]}, "atoms_around_the_adatom_A": "Bi 0.00 0.00 0.00; N 0.55 -1.00 -1.98; Ga -0.99 1.84 -1.86; Ga -1.19 -1.23 -2.87; Ga 1.69 0.34 -2.88; N -2.06 0.49 -2.91; N 0.72 1.99 -2.91; Ga 1.44 -2.63 -2.23; N -2.22 -2.54 -2.00; N 3.34 0.48 -2.00"}, "saddle of the hop in the easiest direction": {"energy_over_the_lowest_site_eV": 0.806, "nearest_neighbours_A": "2 N at 2.54, 2 Ga at 2.83, 1 Ga at 3.18", "height_over_the_clean_slab's_outermost_atom_A": 1.94, "most_displaced_atom_of_the_slab": "Ga, by 0.26 Å", "adatom's_Bader_charge_e": 0.39, "adatom's_Hirshfeld_moment_muB": 0.3, "cell's_moment_muB": 1.0, "highest_filled_and_lowest_empty_level_at_the_sampled_k_points_from_the_vacuum_eV": {"r²SCAN+rVV10": [-4.31, -3.55], "HSE06+D3(BJ)": [-4.4, -3.15]}, "adatom's_rough_share_of_the_motion_along_the_path": 0.85, "atoms_around_the_adatom_A": "Bi 0.00 0.00 0.00; N -1.59 -0.21 -1.98; N 1.04 1.21 -1.98; Ga -0.70 -1.91 -1.98; Ga 1.98 -0.45 -1.98; Ga -0.58 1.07 -2.94; N 0.98 -1.80 -2.93"}, "saddle of the hop in another direction": {"energy_over_the_lowest_site_eV": 1.379, "nearest_neighbours_A": "1 Ga at 2.93, 1 N at 3.38, 1 Ga at 3.45", "height_over_the_clean_slab's_outermost_atom_A": 2.41, "most_displaced_atom_of_the_slab": "Ga, by 0.15 Å", "adatom's_Bader_charge_e": 0.12, "adatom's_Hirshfeld_moment_muB": 2.2, "cell's_moment_muB": 3.0, "highest_filled_and_lowest_empty_level_at_the_sampled_k_points_from_the_vacuum_eV": {"r²SCAN+rVV10": [-5.1, -4.35], "HSE06+D3(BJ)": [-5.37, -4.11]}, "adatom's_rough_share_of_the_motion_along_the_path": 0.97, "atoms_around_the_adatom_A": "Bi 0.00 0.00 0.00; Ga 0.51 1.41 -2.52; N -0.51 -0.02 -3.34; Ga -2.27 -0.07 -2.60; N 2.10 -1.51 -2.41; Ga 0.41 -1.72 -3.24; N -0.35 3.02 -2.47; N -0.68 -3.02 -2.40"}, "other site 1": {"energy_over_the_lowest_site_eV": 0.281, "nearest_neighbours_A": "1 N at 2.29, 1 Ga at 2.64", "height_over_the_clean_slab's_outermost_atom_A": 2.17, "most_displaced_atom_of_the_slab": "Ga, by 0.35 Å", "adatom's_Bader_charge_e": 0.3, "adatom's_Hirshfeld_moment_muB": 0.88, "cell's_moment_muB": 1.0, "highest_filled_and_lowest_empty_level_at_the_sampled_k_points_from_the_vacuum_eV": {"r²SCAN+rVV10": [-4.99, -3.66]}, "atoms_around_the_adatom_A": "Bi 0.00 0.00 0.00; N -0.20 0.36 -2.25; Ga 0.74 -1.37 -2.13; Ga -1.92 0.15 -3.03; Ga 0.92 1.69 -3.03; N -2.98 -1.14 -2.16; N 2.58 1.88 -2.16; N -0.34 -2.67 -3.06; N 2.43 -1.17 -3.06"}}, "in_the_other_searches": {"rev-vdW-DF2": {"lowest site": {"nearest_neighbours_A": "1 N at 2.30, 1 Ga at 2.80", "size_of_the_adatom's_moment_muB": 0.82}, "saddle of the easiest hop": {"nearest_neighbours_A": "1 N at 2.54, 1 N at 2.55, 1 Ga at 2.85, 1 Ga at 2.86, 1 Ga at 3.21", "size_of_the_adatom's_moment_muB": 0.31}}, "PBEsol": {"lowest site": {"nearest_neighbours_A": "1 N at 2.27, 1 Ga at 2.78", "size_of_the_adatom's_moment_muB": 0.82}, "saddle of the easiest hop": {"nearest_neighbours_A": "2 N at 2.52, 2 Ga at 2.82, 1 Ga at 3.17", "size_of_the_adatom's_moment_muB": 0.32}}}, "clean_surface": {"band_edges_on_a_Γ_centred_2x2_mesh_from_the_vacuum_eV": {"r²SCAN+rVV10": [-5.87, -3.9], "HSE06+D3(BJ)": [-6.27, -3.46]}, "the_same_at_the_k_points_of_the_adatom's_runs,_which_can_miss_the_edges": {"r²SCAN+rVV10": [-5.87, -3.91], "HSE06+D3(BJ)": [-6.27, -3.46]}}, "free_atom": {"moment_muB": {"r²SCAN+rVV10": 3.0, "rev-vdW-DF2": 3.0, "PBEsol": 3.0, "HSE06+D3(BJ)": 3.0}}, "notes_on_the_results": {"doubts": ["The search in r²SCAN+rVV10 ended with a site or path that DFT hadn't converged and that might change a barrier.", "In r²SCAN+rVV10 the routes are those of an earlier round of the search. The last round's corrected potential lost one of them, or put its site or top at a point that DFT hadn't converged, within 0.1 eV.", "In r²SCAN+rVV10 and HSE06+D3(BJ) the spin differs between a site and its saddle. The barrier assumes that it changes freely, and a crossing of the two states elsewhere on the path could lie higher."]}, "run_times": ["r²SCAN+rVV10 relaxation of a clean slab (96 atoms): 100 s on 16 vCPUs (AMD EPYC).", "search for sites and paths on the learned potential PET-MAD-S v1.6.0 (97 atoms): 360 s on 8 vCPUs (AMD EPYC).", "r²SCAN+rVV10 single points that steer the search in the DFT code, 13 runs (97 atoms): 93 to 518 s each on 16 vCPUs (AMD EPYC, Intel Xeon, Intel Xeon 6975P-C).", "search for sites and paths on the learned potential PET-OMat-S v1.0.0, corrected to the DFT points so far, 33 runs (97 atoms): 152 to 1,115 s each on 8 vCPUs (AMD EPYC, Intel Xeon).", "r²SCAN+rVV10 points that settle a minimum, and its search for lower states, in the DFT code, 3 runs (97 atoms): 401 to 1,382 s each on 16 vCPUs (Intel Xeon).", "r²SCAN+rVV10 points that settle a saddle, and its search for lower states, in the DFT code, 31 runs (97 atoms): 306 to 6,193 s each on 16 vCPUs (AMD EPYC, AMD EPYC 9755, Intel Xeon, Intel Xeon 6975P-C, Intel Xeon Platinum 8259CL, Intel Xeon Platinum 8488C).", "r²SCAN+rVV10 single point of a clean slab, with the search for lower states, in the DFT code (96 atoms): 75 s on 16 vCPUs (AMD EPYC).", "r²SCAN+rVV10 states of a free atom in the DFT code (1 atoms): 66 s on 8 vCPUs (AMD EPYC).", "r²SCAN+rVV10 single point of a clean slab, for its band edges, in the DFT code (96 atoms): 11 s on one H200.", "r²SCAN+rVV10 single points for the adatom's vibrations in the DFT code, 3 runs (97 atoms): 435 to 521 s each on 16 vCPUs (AMD EPYC 9755, Intel Xeon 6975P-C).", "rev-vdW-DF2 relaxation of a clean slab, 2 runs (96 atoms): 28 to 140 s each on 16 vCPUs (AMD EPYC).", "rev-vdW-DF2 single point of a clean slab, with the search for lower states, in the DFT code (96 atoms): 91 s on 16 vCPUs (AMD EPYC).", "rev-vdW-DF2 states of a free atom in the DFT code (1 atoms): 38 s on 8 vCPUs (AMD EPYC).", "rev-vdW-DF2 points that settle a minimum, and its search for lower states, in the DFT code, 2 runs (97 atoms): 223 to 257 s each on 16 vCPUs (AMD EPYC 9755, Intel Xeon 6975P-C).", "rev-vdW-DF2 points that settle a saddle, and its search for lower states, in the DFT code, 2 runs (97 atoms): 552 to 836 s each on 16 vCPUs (AMD EPYC 9755).", "rev-vdW-DF2 single points that steer the search in the DFT code, 5 runs (97 atoms): 12 to 18 s each on one H100.", "rev-vdW-DF2 points that settle a saddle, and its search for lower states, in the DFT code, 3 runs (97 atoms): 37 to 83 s each on one H100.", "PBEsol relaxation of a clean slab, 2 runs (96 atoms): 22 to 100 s each on 16 vCPUs (AMD EPYC).", "PBEsol single point of a clean slab, with the search for lower states, in the DFT code (96 atoms): 62 s on 16 vCPUs (AMD EPYC).", "PBEsol states of a free atom in the DFT code (1 atoms): 16 s on 8 vCPUs (AMD EPYC).", "PBEsol points that settle a minimum, and its search for lower states, in the DFT code, 2 runs (97 atoms): 244 to 363 s each on 16 vCPUs (AMD EPYC 9755, Intel Xeon 6975P-C).", "PBEsol points that settle a saddle, and its search for lower states, in the DFT code, 4 runs (97 atoms): 318 to 791 s each on 16 vCPUs (AMD EPYC 9755, Intel Xeon 6975P-C).", "PBEsol single points that steer the search in the DFT code, 4 runs (97 atoms): 88 to 177 s each on 16 vCPUs (AMD EPYC 9755, Intel Xeon 6975P-C).", "PBEsol points that settle a saddle, and its search for lower states, in the DFT code (97 atoms): 35 s on one H100.", "HSE06+D3(BJ) single point of a clean slab, with the search for lower states, in the DFT code (96 atoms): 38 s on one H200.", "HSE06+D3(BJ) states of a free atom in the DFT code (1 atoms): 33 s on 8 vCPUs (AMD EPYC).", "HSE06+D3(BJ) single point of a clean slab, for its band edges, in the DFT code (96 atoms): 11 s on one H200.", "HSE06+D3(BJ) single points, with the search for lower states, in the DFT code (97 atoms): 115 s on one H100."]}